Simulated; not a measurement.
{"formula": "KTlAgBr6", "space_group": "C2", "property": "relaxed structure and formation energy", "method": {"name": "r²SCAN+rVV10", "program": "dft"}, "notes": ["A learned potential took the relaxation's first steps, and DFT finished it. No distortion of lower symmetry was looked for, except any that an order of spins or orbitals brings, so the crystal may be unstable against one.", "The values with spin–orbit coupling rest on a further run, with no atom moved and the spins started along c. All the others leave it out.", "The hull is built from a list of measured and predicted phases of these elements, in the same method. Most of those were relaxed by a learned potential and then loosely by DFT, which in a few left the potential's cell as it was.", "In our tests the cohesive energies of 22 transition metals missed by 0.4 eV per atom on average, and a compound carries its elements' errors in proportion.", "Without spin–orbit coupling, which lowers free atoms of Tl, Pb, Bi and Po, the cohesive energy is too high.", "A label such as Br1 counts that element's sites, in the structure's order.", "The formation energy is relative to bcc K, hcp Tl, fcc Ag and solid Br₂.", "Our list of phases has no other structure of this formula, so none was compared.", "Its gap is called direct or indirect in the zone of the magnetic cell, which is twice as large as the crystal's primitive cell and folds its bands.", "Without a U, the gap in r²SCAN+rVV10 of a compound with moments on an open d shell can be several times too narrow.", "r²SCAN+rVV10 can choose the wrong magnetic order, or give one to a crystal that really has none."], "structure": {"cell": {"a": 7.529, "b": 11.587, "c": 6.908, "beta": 96.37}, "sites": [["K", "2a", 0, 0, 0], ["Tl", "2b", 0, 0.6653, 0.5], ["Ag", "2b", 0, 0.3158, 0.5], ["Br", "4c", 0.12, 0.4788, 0.7394], ["Br", "4c", 0.1861, 0.8022, 0.7555], ["Br", "4c", 0.1914, 0.1621, 0.7053]], "relaxed_in": "r²SCAN+rVV10", "before_relaxation": {"source": "a calculated one from the Alexandria database", "space_group": "C2", "cell": {"a": 7.716, "b": 11.868, "c": 7.214, "beta": 96.11}, "sites": [["K", "2a", 0, 0, 0], ["Tl", "2b", 0, 0.6668, 0.5], ["Ag", "2b", 0, 0.3188, 0.5], ["Br", "4c", 0.1158, 0.4813, 0.7316], ["Br", "4c", 0.1803, 0.8014, 0.7502], ["Br", "4c", 0.1896, 0.1672, 0.6983]]}}, "values": {"formation_energy_eV_per_atom": -0.774, "energy_above_hull_meV_per_atom": 45, "cohesive_energy_eV_per_atom": 2.48, "band_gap_eV": 0.41, "gap_is_direct": false, "least_direct_gap_eV": 0.56, "density_g_per_cm3": 4.61, "volume_Å3_per_atom": 33.27, "magnetic_order": "antiferromagnetic", "kind_of_order_is_decided_in_this_method": true, "net_moment_μB_per_formula_unit": 0.0, "formation_energy_with_spin_orbit_eV_per_atom": -0.765, "band_gap_with_spin_orbit_eV": 0.39, "dimensions_of_bonding": 3, "is_polar": true, "nearest_neighbours_Å": {"Ag–Br": 2.61, "Tl–Br": 2.65, "K–Br": 3.22}, "neighbours": {"K": "6 Br (4 at 3.22 and 2 at 3.25 Å) [KBr₆ octahedron, angles 80 to 109°]", "Tl": "6 Br (2 at 2.65, 2 at 2.81 and 2 at 2.85 Å) [TlBr₆ octahedron, angles 79 to 107°]", "Ag": "6 Br (4 at 2.61 and 2 at 3.11 Å) [AgBr₆ octahedron, uneven bonds, angles 82 to 100°]", "Br1": "1 Ag at 2.61 Å, 1 Tl at 2.81 Å (Ag–Br–Tl 97°) and 1 K at 3.22 Å", "Br2": "1 Tl at 2.65 Å, 1 Ag at 3.11 Å and 1 K at 3.25 Å", "Br3": "1 Ag at 2.61 Å, 1 Tl at 2.85 Å (Ag–Br–Tl 99°) and 1 K at 3.22 Å"}, "lowest_mixture_of_other_formulas": [{"formula": "KAgBr3", "space_group": "Pnma", "share_of_atoms": 0.556, "formation_energy_eV_per_atom": -1.013, "structure_is_from": "Alexandria"}, {"formula": "TlBr3", "space_group": "C2/m", "share_of_atoms": 0.444, "formation_energy_eV_per_atom": -0.577, "structure_is_by_analogy": true}], "energy_above_that_mixture_meV_per_atom": 45}, "notes_on_the_results": {"notes": ["Through its 6 Br, Tl shares edges with 3 Ag. Through its 6 Br, Ag shares edges with 3 Tl. That count leaves out K.", "Spin–orbit coupling changes the gap by at most a third, and on average narrows the direct gaps by under a third of the least one, so the bands are taken not to be inverted by it."], "on_the_method": {"known_error": "On compounds with a large volume per atom in our tests, it missed measured formation enthalpies by 0.06 eV per atom and volumes by 1.7% on average. Its competing phases and elements may have used any of our builds. Put on one zero, their energies agreed within 0.13 meV per atom in nine of ten, but about one magnetic run in fifty ended in another state."}}, "run_times": {"relaxation_and_ground_state": ["The learned potential PET-MAD, first guess at the structure, which DFT may not use (9 atoms): 19 s on 4 vCPUs (AMD EPYC).", "r²SCAN+rVV10 single point, 2 runs (9 atoms): 9 s (72 k-points, light settings) and 21 s (30 k-points, spin-polarised) on 4 vCPUs (Intel Xeon).", "r²SCAN+rVV10 single point, 11 runs (spin-polarised): from 9 s (9 atoms, 80 k-points, light settings) to 42 s (18 atoms, 64 k-points) on 16 vCPUs (Intel Xeon), summing to 3.0 min.", "r²SCAN+rVV10 relaxation (9 atoms, 60 k-points, spin-polarised, 8 steps): 26 s on 16 vCPUs (Intel Xeon).", "r²SCAN+rVV10 single point with band energies, 3 runs (18 atoms, spin-polarised): from 28 s (24 k-points, bands at 13 k-points) to 2.0 min (64 k-points, bands at 47 k-points) on 16 vCPUs (Intel Xeon), summing to 4.0 min.", "r²SCAN+rVV10+SOC single point with band energies, 2 runs (18 atoms, 24 k-points): 71 s (with a search for the band edges over many further k-points) and 1.8 min (bands at 13 k-points) on 16 vCPUs (Intel Xeon).", "Together these used 2.8 vCPU-hours."]}}